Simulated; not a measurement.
{"formula": "SnSe", "space_group": "Pnma", "property": "core-level binding energy in X-ray photoemission", "of": {"line": "Sn 3d5/2"}, "method": {"name": "HSE06 without the valence electrons' spin–orbit coupling, with a core electron taken out of one atom in a supercell of 64 atoms, and the valence electrons relaxed (ΔSCF)", "program": "dft", "known_error": "In our tests without moments, this calculation in HSE06 put 15 measured lines of elements past Ti too low by 0.4 to 2.8 eV, so only differences between one element's crystals should be set against measurements."}, "notes": ["The hole leaves the supercell charged. The DFT code adds 0.11 eV for its periodic images, with the electrons' permittivity of 14.2 to 16.2 that it gives in r²SCAN.", "Counted from the valence band's top, an energy tells as much of that top as of the atom's charge, and a spectrum that is counted from the Fermi level would lie higher.", "The energies are the calculation's own, with no measured line to set their scale. In the supercell, the DFT code's search for a lower state of the electrons was off. Satellites, vibrations and surfaces are left out."], "caution": "The crystal's structure or ground state is in some doubt; see the notes after the results.", "structure": {"cell": {"a": 11.528, "b": 4.121, "c": 4.577}, "sites": [["Sn", "4c", 0.1179, 0.25, 0.1162], ["Se", "4c", 0.3536, 0.25, 0.0145]], "relaxed_in": "r²SCAN+rVV10", "starting_structure": "a calculated one from the Materials Project"}, "values": {"binding_energy_from_the_valence_band_top_eV": 482.76, "counted_from": "the valence band's top"}, "ground_state": {"method": "r²SCAN+rVV10", "program": "dft", "energy_above_hull_meV_per_atom": 0, "magnetic_order": "none"}, "notes_on_the_results": {"notes": ["The same calculation in plain r²SCAN gives 485.31 eV. Part of that difference is the core's own, and alike in all of the element's crystals.", "The remaining notes are on the crystal's structure and ground state.", "At its size, the gap in r²SCAN+rVV10 is typically 20 to 40% too narrow, by our tests, and can be under half the real one."]}, "run_times": {"this_property": ["HSE06 single point (8 atoms, 72 k-points): 27 s on 16 vCPUs (AMD EPYC).", "r²SCAN DFPT permittivity and Born charges with their ground state (8 atoms, 168 k-points, 440-point k-mesh for the density and further k-points of its own for the field's response): 94 s on 16 vCPUs (AMD EPYC).", "pydefect, image-charge correction: 2 s on 4 vCPUs (AMD EPYC).", "HSE06 ΔSCF core-level binding energy from a ground state and a spin-polarised core-hole run (64 atoms, 9 k-points): 2.5 h on 32 vCPUs (Intel Xeon).", "r²SCAN+rVV10 single point (8 atoms, 72 k-points): 12 s on 4 vCPUs (AMD EPYC).", "r²SCAN single point (8 atoms, 72 k-points): 13 s on 4 vCPUs (AMD EPYC).", "r²SCAN ΔSCF core-level binding energy from a ground state and a spin-polarised core-hole run (64 atoms, 9 k-points): 4.0 min on 16 vCPUs (AMD EPYC).", "Together these used 82 vCPU-hours."]}}